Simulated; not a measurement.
{"formula": "BaB12H12", "space_group": "P31c", "property": "band gap under pressure", "method": {"name": "r²SCAN, from cells of slightly less and more volume with the shape and atoms relaxed, at 0 K", "program": "dft", "known_error": "In our tests of r²SCAN on nine mostly stiff crystals without moments, the gap's dE/d ln V was on average 1.0 eV from the measured one and its dE/dP 7 meV per GPa, though a soft crystal's error per GPa can be many times that."}, "notes": ["The remaining notes are on the crystal's structure and ground state.", "The gap in r²SCAN is typically 20 to 30% too narrow, by our tests."], "structure": {"cell": {"a": 7.292, "c": 11.776}, "sites": [["Ba", "2b", "1/3", "2/3", -0.0003], ["B", "6c", 0.0848, 0.4711, 0.3477], ["B", "6c", 0.1365, 0.7194, 0.4023], ["B", "6c", 0.1797, 0.5448, 0.4887], ["B", "6c", 0.2121, 0.6998, 0.2613], ["H", "6c", 0.0016, 0.7596, 0.9223], ["H", "6c", 0.0739, 0.4586, 0.5706], ["H", "6c", 0.0902, 0.4223, 0.8249], ["H", "6c", 0.1243, 0.7243, 0.1816]], "relaxed_in": "r²SCAN", "starting_structure": "a calculated one from the Materials Project"}, "values": {"gap_slope_with_pressure_meV_per_GPa": 70.9, "gap_slope_with_log_volume_eV": -1.29, "least_direct_gap_slope_with_log_volume_eV": -1.34, "hydrostatic_bulk_modulus_GPa": 18.2}, "ground_state": {"method": "r²SCAN", "program": "dft", "energy_above_hull_meV_per_atom": 0, "band_gap_eV": 6.26, "magnetic_order": "none"}, "notes_on_the_results": {"notes": ["With 2% less and more volume (steps of 0.02 in ln V), and the shape and atoms relaxed, the pressure changes by +0.39 and −0.34 GPa, which is a bulk modulus of 18.2 GPa. Each 1% of volume changes a by 0.34% and c by 0.32%.", "The r²SCAN gap changes by +24 meV when squeezed and by −28 meV when stretched, so dE/d ln V is −1.29 eV and dE/dP is 70.9 meV per GPa.", "The least direct gap changes by +25 meV when squeezed and by −29 meV when stretched, so its dE/d ln V is −1.34 eV and its dE/dP is 73.7 meV per GPa."]}, "run_times": {"this_property": ["r²SCAN relaxation in a fixed cell, 7 runs (50 atoms, 81 k-points): from 16 s (1 step) to 35 s (4 steps) on 16 vCPUs (AMD EPYC), summing to 2.8 min.", "r²SCAN single point with band energies, 3 runs (50 atoms, bands at 20 k-points): from 17 s (32 k-points) to 18 s (18 k-points) on 16 vCPUs (AMD EPYC), summing to 52 s.", "Together these used 59 vCPU-minutes."]}}